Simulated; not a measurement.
{"formula": "InRuSbO6", "space_group": "P4_2nm", "property": "Mössbauer parameters", "of": {"nucleus": "121Sb"}, "method": {"name": "r²SCAN", "program": "dft", "known_error": "In our tests its isomer shifts missed 16 measured ones by 0.5 mm/s on average, and its quadrupole couplings missed 83 measured ones of various elements, three of them Sb's, by 10% in the median."}, "notes": ["The parameters are for atoms at rest. Velocities are for the γ ray of 37.13 keV. The coupling is eQVzz, for the ground level's tabulated quadrupole moment Q of −543 mb (Stone, IAEA, INDC(NDS)-0833, 2021).", "The hyperfine field rests on the calculated magnetic order, leaves out its orbital and dipolar parts, and isn't given as a value. At Sb in Pd₂MnSb it was 15% too large (Phys. Rev. C 13, OSTI 7362589).", "The isomer shift is against InSb, from the density at the nucleus by a straight line that is fitted to the measured shifts of 16 sites. In our tests that line put InSb itself at +0.47 mm/s, and not at zero. How well it ranks similar crystals hasn't been tested.", "Spin–orbit coupling is left out, which can move the gradients at and beside In and Sb. In our tests it moved some heavy elements' by next to nothing, and Bi's in Bi₂Se₃ by over half.", "The gradients are those of the magnetic state, whose order, uneven filling of the orbitals or slight distortion can give a site a gradient or an asymmetry that the structure's symmetry forbids.", "The remaining notes are on the crystal's structure and ground state.", "The magnetic orders were compared without spin–orbit coupling, which is strong on Ru, and can change which is lowest.", "r²SCAN can choose the wrong magnetic order, or give one to a crystal that really has none."], "caution": "The crystal's structure or ground state is in some doubt; see the notes after the results.", "values": {"sites": {"Sb": {"isomer_shift_mm_per_s": 6.99, "quadrupole_coupling_mm_per_s": -2.95, "Vzz_1e21_V_per_m2": 6.73, "asymmetry": 0.22, "Vzz_axis": "at right angles to c", "contact_hyperfine_field_T": null}}}, "structure": {"cell": {"a": 4.69, "c": 9.576}, "sites": [["In", "2a", 0, 0, 0], ["Ru", "2a", 0, 0, 0.3346], ["Sb", "2a", 0, 0, 0.6672], ["O", "4c", 0.1827, 0.1827, 0.499], ["O", "4c", 0.1999, 0.1999, 0.1738], ["O", "4c", 0.2029, 0.2029, 0.8236]], "relaxed_in": "r²SCAN", "starting_structure": "a calculated one from the Alexandria database"}, "ground_state": {"method": "r²SCAN", "program": "dft", "energy_above_hull_meV_per_atom": 45, "magnetic_order": "antiferromagnetic"}, "notes_on_the_results": {"notes": ["At Sb the calculation gives a contact hyperfine field of size 5.6 T.", "By Löwdin's projections, Sb's valence shell holds 1.03 s and 1.73 p electrons, of which the p orbital along the axis of Vzz holds 0.57 electrons, and the two across it 0.58 each on average. These counts move charge from anions to cations, so they compare only between sites with like neighbours, and to about 0.03 electron. In our tests an imbalance of under 0.2 electron followed the gradient poorly. In a few test crystals an s electron was worth about −19 mm/s of shift, and a p electron +1.", "The remaining notes are on the crystal's structure and ground state.", "Without a U, the gap in r²SCAN of a compound with moments on an open d shell can be several times too narrow."]}, "run_times": {"this_property": ["r²SCAN single point with electric field gradients (36 atoms, 100 k-points, spin-polarised): 30 s on 16 vCPUs (AMD EPYC).", "r²SCAN single point (36 atoms, 100 k-points, spin-polarised): 58 s on 16 vCPUs (Intel Xeon).", "Together these used 23 vCPU-minutes."]}}